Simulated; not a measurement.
{"formula": "PbAl2O4", "space_group": "Ama2", "property": "Pockels effect", "method": {"name": "r²SCAN perturbation theory for χ⁽²⁾, the Raman tensors, the Born charges and the vibrations at Γ, in a clamped cell at 0 K and at low optical frequency", "program": "The DFT code for χ⁽²⁾, the Raman tensors and the refractive indices for the vibrations, the Born charges and the clamped permittivity for the crystal's structure, with our own scripts for combining those by Veithen, Gonze and Ghosez's formula", "known_error": "In our tests on ten bulk crystals with gaps over 1.5 eV in r²SCAN, a main entry was typically 16% from the measured one and 0.6 to 1.3 times it, but three or four times off against films of AlN and GaN, and other entries were rougher."}, "notes": ["r is in Voigt's notation, with x, y and z along a, b and c. Symmetry gives the entries that aren't listed, and all change sign in the inverted crystal.", "Each largest value is over all polarisations of the light and directions of the field. The field's sense, which isn't given, is the one that makes r positive, and its parts' signs follow that.", "A field E changes the refractive index n by −n³rE/2.", "Where a cation has a lone pair, as Pb, Bi and Sn can, r²SCAN can greatly overstate the polar distortion, as it did in PbTiO₃ and Sn₂P₂S₆.", "The values leave out spin–orbit coupling.", "The remaining notes are on the crystal's structure and ground state.", "The gap in r²SCAN is typically 20 to 30% too narrow, by our tests.", "With spin–orbit coupling a gap in r²SCAN is usually too narrow, so it needn't be nearer the real one than the gap without."], "structure": {"cell": {"a": 8.467, "b": 9.252, "c": 5.084}, "sites": [["Pb", "4b", 0.25, 0.0299, 0], ["Al", "8c", 0.0542, 0.1718, 0.4687], ["O", "4a", 0, 0, 0.3588], ["O", "4b", 0.25, 0.1856, 0.3501], ["O", "8c", 0.0555, 0.1911, 0.8126]], "relaxed_in": "r²SCAN", "starting_structure": "a measured one from the Crystallography Open Database"}, "values": {"largest_r_pm_per_V": 3.08, "largest_n3r_pm_per_V": 20.3, "largest_n3r_over_the_permittivity_along_the_field_pm_per_V": 1.03, "of_the_largest_r": {"light_polarised": "at θ = 46° from z and φ = 0° from x", "field": "at θ = 78° from z and φ = 0° from x", "electrons_part_pm_per_V": 0.2, "ions_part_pm_per_V": 2.88, "clamped_permittivity_along_the_field": 25.2, "vibrations_that_give_most": [{"frequency_cm-1": 96, "part_pm_per_V": 1.98, "kinetic_energy": "66% on O, 21% on Al and 13% on Pb"}, {"frequency_cm-1": 54, "part_pm_per_V": 0.76, "kinetic_energy": "48% on O, 31% on Al and 22% on Pb"}]}, "of_the_largest_n3r_over_the_permittivity": {"light_polarised": "at θ = 55° from z and φ = 0° from x", "field": "at θ = 27° from z and φ = 0° from x", "refractive_index": 1.876, "r_pm_per_V": 2.02, "electrons_part_pm_per_V": 0.4, "ions_part_pm_per_V": 1.62, "clamped_permittivity_along_the_field": 12.9, "vibrations_that_give_most": [{"frequency_cm-1": 79, "part_pm_per_V": 1.05, "kinetic_energy": "93% on Pb"}, {"frequency_cm-1": 96, "part_pm_per_V": 0.87, "kinetic_energy": "66% on O, 21% on Al and 13% on Pb"}]}, "r_pm_per_V": {"r51": -3.01, "r42": 1.34, "r13": -1.19, "r23": -0.64, "r33": -0.03}, "electrons_parts_pm_per_V": {"r51": -0.08, "r42": 0.32, "r13": -0.08, "r23": 0.33, "r33": -1.12}, "ions_parts_pm_per_V": {"r51": -2.93, "r42": 1.02, "r13": -1.11, "r23": -0.97, "r33": 1.09}, "refractive_indices_for_light_polarised": {"along a": 1.875, "along b": 1.841, "along c": 1.877}}, "measured": ["Measured on PbAl2O4 (phase not stated): refractive index 1.91 (at 589 nm, in the basal plane).", "Measured on PbAl2O4 (phase not stated): refractive index 1.85 (at 589 nm, along c)."], "ground_state": {"method": "r²SCAN", "program": "dft", "energy_above_hull_meV_per_atom": 6, "magnetic_order": "none"}, "notes_on_the_results": {"notes": ["The electrons' response keeps r²SCAN's own gap, which is about 4.8 eV on its k-mesh, though a mesh can miss the band edges. The cell is clamped, as above its acoustic resonances, so the part that a piezoelectric strain adds is left out.", "An assumed error of 0.06 eV/Å² in the force constants could change the largest r by about 0.36 pm/V.", "The product n³r is largest for about the same light and field as r.", "The structure was relaxed with older ones. The vibrations and the Born charges have the older ones too."]}, "run_times": {"this_property": ["r²SCAN DFPT Γ-point phonons, permittivity and Born charges with their ground state (14 atoms, 48 k-points, further k-points of its own for the field's response): 91 s on 4 vCPUs (Intel Xeon 6975P-C).", "r²SCAN DFPT Raman tensors and χ⁽²⁾ with their ground state (14 atoms, 18 k-points, further k-points of its own for the field's response): 64 s on 16 vCPUs (Intel Xeon).", "Together these used 23 vCPU-minutes."]}}